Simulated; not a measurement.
{"series": "Y on Ti's site in different crystals", "what_changes": "the host, in order of its band gap", "about": "These values are gathered from the members' own records, and the series may have further members that aren't given here. A pair of members is compared in the methods that have both. The methods disagree on it if two put it in opposite orders, each by more than any stated margin, and it's otherwise too close to tell if one is within that margin. Signs are counted likewise. A percentage is null where the mean size is within the margin. Agreement between methods doesn't show that they're right.", "quantities": [{"quantity": "the acceptor level, at which it turns negative, in eV above the valence-band top", "methods_and_checks": ["Each member is one guest atom in a supercell at one k-point, corrected for the cell's size, and usually by a larger cell in r²SCAN, which in narrow gaps has four. With VASP its structures were searched for in PBEsol and relaxed in r²SCAN, with rVV10 where that is named. The hybrids HSE06 and DD-RSH-CAM, in our DFT code, start mainly from those and from each other's, and r²SCAN's levels are set against HSE06's band edges, so the three aren't independent. Spin–orbit coupling is left out. Where an element has several sites, members may be on different ones. A value that isn't settled is left out, and the members' own records have further doubts. On 104 measured levels r²SCAN was 14% of the gap off on average, which passed our mark. It missed on 3d metals on a site and in Ge. On 105 measured levels HSE06 was 13% of the gap off on average, which passed our mark. It missed on 3d metals on a site, on interstitials and in Ge. On 98 measured levels DD-RSH-CAM was 16% of the gap off on average, which passed our mark. It missed on 3d metals on a site, on interstitials, in Ge, on single acceptors, on interstitial hydrogen and on 3d metals. The tests of the method as it's run here weren't blind: the calculation, and our rules for which values count, were refined after results on those cases had been seen, though nothing was fitted to them. In earlier blind tests against measurement, all three passed our mark on hydrogen and missed it on single donors, and r²SCAN passed it on 3d metals and missed it on single acceptors. A level in the gap is never negative, so the tally of signs says nothing here."], "members": [{"member": "PbTiO3 (P4mm)", "note": "It isn't settled in r²SCAN and HSE06.", "DD-RSH-CAM": 0.48}, {"member": "TiO2 (P4_2/mnm)", "note": "It is (+1/−1) in each method.", "r²SCAN": 0.43, "HSE06": 0.65, "DD-RSH-CAM": 0.93}, {"member": "BaTiO3 (P4mm)", "note": "It is (+1/−1) in HSE06. It rests on a trapped carrier's orbital in r²SCAN. It rests on an O–O bond that is hardly bound to the guest, if at all, in HSE06. The host is probably unstable at 0 K.", "r²SCAN": 0.35, "HSE06": 0.42, "DD-RSH-CAM": 1.03}, {"member": "SrTiO3 (Pm-3m)", "note": "It is (+1/−1) in each method. It rests on an O–O bond that is hardly bound to the guest, if at all, in DD-RSH-CAM. The host is probably unstable at 0 K.", "r²SCAN": 0.51, "HSE06": 0.61, "DD-RSH-CAM": 1.11}, {"member": "TiO2 (I4_1/amd)", "note": "It is (+1/−1) in r²SCAN and HSE06. It was also given starting structures that our other runs suggested, which other members may have lacked.", "r²SCAN": 0.88, "HSE06": 1.11, "DD-RSH-CAM": 1.73}, {"member": "BaTiO3 (R3m)", "note": "It is (+1/−1) in each method.", "r²SCAN": 0.51, "HSE06": 0.75, "DD-RSH-CAM": 1.35}], "agreement": {"margin": 0.05, "all methods": {"on_each_member's_sign": {"agree": 5, "disagree": 0}, "on_each_pair's_order": {"agree": 7, "disagree": 1, "too_close_to_tell": 2}}, "r²SCAN against DD-RSH-CAM": {"on_each_member's_sign": {"agree": 5, "disagree": 0}, "on_each_pair's_order": {"agree": 8, "disagree": 1, "too_close_to_tell": 1}, "mean_difference": -0.694, "mean_absolute_difference_as_percent_of_the_mean_size": 56.4, "mean_absolute_difference_in_changes_between_members_as_percent_of_their_mean_size": 49.0}, "HSE06 against DD-RSH-CAM": {"on_each_member's_sign": {"agree": 5, "disagree": 0}, "on_each_pair's_order": {"agree": 8, "disagree": 1, "too_close_to_tell": 1}, "mean_difference": -0.522, "mean_absolute_difference_as_percent_of_the_mean_size": 42.4, "mean_absolute_difference_in_changes_between_members_as_percent_of_their_mean_size": 41.1}}}, {"quantity": "formation energy from the elements at 0 K, with the Fermi level in mid-gap, in eV", "methods_and_checks": ["The guest comes from its element at 0 K, and any atom that it replaces returns to its own, so no compound limits their chemical potentials. The Fermi level is in the middle of HSE06's gap, and each method has its own lowest charge there. The elements have r²SCAN's structures and magnetic orders in each method, but for weak moments and moves worth under 0.05 eV, and any change that r²SCAN found in a larger supercell is added in each. Unless it's noted otherwise, the r²SCAN and rev-vdW-DF2 values are VASP's, shifted by our DFT code's difference from it on single points in r²SCAN. The HSE06 value comes from the same code and supercells as its levels, with no dispersion forces. The rev-vdW-DF2 value comes from single points in VASP on r²SCAN's structures and spins, at each charge within 0.5 eV of the lowest in r²SCAN. HSE06's and rev-vdW-DF2's formation energies haven't been checked against measurements."], "members": [{"member": "PbTiO3 (P4mm)", "note": "HSE06's value rests on elemental Ti and Y, and a hybrid is poorly suited to a metal with partly filled d bands.", "r²SCAN": 0.31, "HSE06": 0.35, "rev-vdW-DF2": 0.24}, {"member": "TiO2 (P4_2/mnm)", "note": "HSE06's value rests on elemental Ti and Y, and a hybrid is poorly suited to a metal with partly filled d bands.", "r²SCAN": 0.76, "HSE06": 0.73, "rev-vdW-DF2": 0.62}, {"member": "BaTiO3 (P4mm)", "note": "HSE06's value rests on elemental Ti and Y, and a hybrid is poorly suited to a metal with partly filled d bands. The host is probably unstable at 0 K.", "r²SCAN": 0.95, "HSE06": 0.75, "rev-vdW-DF2": 0.93}, {"member": "SrTiO3 (Pm-3m)", "note": "HSE06's value rests on elemental Ti and Y, and a hybrid is poorly suited to a metal with partly filled d bands. The host is probably unstable at 0 K.", "r²SCAN": 2.06, "HSE06": 1.88, "rev-vdW-DF2": 1.89}, {"member": "TiO2 (I4_1/amd)", "note": "HSE06's value rests on elemental Ti and Y, and a hybrid is poorly suited to a metal with partly filled d bands. It was also given starting structures that our other runs suggested, which other members may have lacked.", "r²SCAN": 1.43, "HSE06": 1.42, "rev-vdW-DF2": 1.29}, {"member": "BaTiO3 (R3m)", "note": "HSE06's value rests on elemental Ti and Y, and a hybrid is poorly suited to a metal with partly filled d bands.", "r²SCAN": 0.8, "HSE06": 0.63, "rev-vdW-DF2": 0.77}], "agreement": {"margin": 0.1, "all methods": {"on_each_member's_sign": {"agree": 6, "disagree": 0}, "on_each_pair's_order": {"agree": 13, "disagree": 0, "too_close_to_tell": 2}}, "HSE06 against r²SCAN": {"on_each_member's_sign": {"agree": 6, "disagree": 0}, "on_each_pair's_order": {"agree": 13, "disagree": 0, "too_close_to_tell": 2}, "mean_difference": -0.0917, "mean_absolute_difference_as_percent_of_the_mean_size": 10.0, "mean_absolute_difference_in_changes_between_members_as_percent_of_their_mean_size": 17.0}, "rev-vdW-DF2 against r²SCAN": {"on_each_member's_sign": {"agree": 6, "disagree": 0}, "on_each_pair's_order": {"agree": 14, "disagree": 0, "too_close_to_tell": 1}, "mean_difference": -0.095, "mean_absolute_difference_as_percent_of_the_mean_size": 9.0, "mean_absolute_difference_in_changes_between_members_as_percent_of_their_mean_size": 10.5}}}, {"quantity": "the donor level, at which it stops being positive, in eV below the conduction-band bottom", "methods_and_checks": ["Each member is one guest atom in a supercell at one k-point, corrected for the cell's size, and usually by a larger cell in r²SCAN, which in narrow gaps has four. With VASP its structures were searched for in PBEsol and relaxed in r²SCAN, with rVV10 where that is named. The hybrids HSE06 and DD-RSH-CAM, in our DFT code, start mainly from those and from each other's, and r²SCAN's levels are set against HSE06's band edges, so the three aren't independent. Spin–orbit coupling is left out. Where an element has several sites, members may be on different ones. A value that isn't settled is left out, and the members' own records have further doubts. On 104 measured levels r²SCAN was 14% of the gap off on average, which passed our mark. It missed on 3d metals on a site and in Ge. On 105 measured levels HSE06 was 13% of the gap off on average, which passed our mark. It missed on 3d metals on a site, on interstitials and in Ge. On 98 measured levels DD-RSH-CAM was 16% of the gap off on average, which passed our mark. It missed on 3d metals on a site, on interstitials, in Ge, on single acceptors, on interstitial hydrogen and on 3d metals. The tests of the method as it's run here weren't blind: the calculation, and our rules for which values count, were refined after results on those cases had been seen, though nothing was fitted to them. In earlier blind tests against measurement, all three passed our mark on hydrogen and missed it on single donors, and r²SCAN passed it on 3d metals and missed it on single acceptors. A level in the gap is never negative, so the tally of signs says nothing here."], "members": [{"member": "TiO2 (P4_2/mnm)", "note": "It is (+1/−1) in each method.", "r²SCAN": 2.95, "HSE06": 2.77, "DD-RSH-CAM": 3.18}, {"member": "BaTiO3 (P4mm)", "note": "It is (+1/−1) in HSE06. It rests on a trapped carrier's orbital in r²SCAN. It rests on an O–O bond that is hardly bound to the guest, if at all, in HSE06 and DD-RSH-CAM. The host is probably unstable at 0 K.", "r²SCAN": 3.12, "HSE06": 2.93, "DD-RSH-CAM": 3.4}, {"member": "SrTiO3 (Pm-3m)", "note": "It is (+1/−1) in each method. It rests on an O–O bond that is hardly bound to the guest, if at all, in DD-RSH-CAM. The host is probably unstable at 0 K.", "r²SCAN": 2.83, "HSE06": 2.72, "DD-RSH-CAM": 3.15}, {"member": "TiO2 (I4_1/amd)", "note": "It is (+1/−1) in r²SCAN and HSE06. It was also given starting structures that our other runs suggested, which other members may have lacked.", "r²SCAN": 2.75, "HSE06": 2.57, "DD-RSH-CAM": 3.01}, {"member": "BaTiO3 (R3m)", "note": "It is (+1/−1) in each method.", "r²SCAN": 3.45, "HSE06": 3.41, "DD-RSH-CAM": 3.84}], "agreement": {"margin": 0.05, "all methods": {"on_each_member's_sign": {"agree": 5, "disagree": 0}, "on_each_pair's_order": {"agree": 9, "disagree": 0, "too_close_to_tell": 1}}, "HSE06 against r²SCAN": {"on_each_member's_sign": {"agree": 5, "disagree": 0}, "on_each_pair's_order": {"agree": 9, "disagree": 0, "too_close_to_tell": 1}, "mean_difference": -0.14, "mean_absolute_difference_as_percent_of_the_mean_size": 4.6, "mean_absolute_difference_in_changes_between_members_as_percent_of_their_mean_size": 21.9}, "DD-RSH-CAM against r²SCAN": {"on_each_member's_sign": {"agree": 5, "disagree": 0}, "on_each_pair's_order": {"agree": 9, "disagree": 0, "too_close_to_tell": 1}, "mean_difference": 0.296, "mean_absolute_difference_as_percent_of_the_mean_size": 9.8, "mean_absolute_difference_in_changes_between_members_as_percent_of_their_mean_size": 22.5}}}]}